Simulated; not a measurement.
{"formula": "MgCO3", "space_group": "Pnma", "property": "elastic stiffness", "method": {"name": "r²SCAN, from the stresses under strains of about 1% with the atoms relaxed, at 0 K", "program": "dft", "known_error": "In our tests of r²SCAN on semiconductors and insulators without moments, the bulk modulus was typically 6% from the measured one (167 crystals), and the shear modulus 4%, mostly too high (57)."}, "notes": ["The constants are the independent ones, in Voigt's notation, with x along a and y in the plane of a and b.", "The first three moduli are a polycrystal's, as Hill's means of Reuss's and Voigt's bounds, and they give the sound speeds and the Debye temperature. The hydrostatic bulk modulus is a single crystal's, in the limit of zero pressure. The minimum conductivity is Cahill's estimate of what vibrations alone would carry in the same solid fully disordered, at high temperature, and isn't the crystal's.", "An elastically stable crystal can still have unstable vibrations.", "The remaining notes are on the crystal's structure and ground state.", "The gap in r²SCAN is typically 20 to 30% too narrow, by our tests."], "structure": {"cell": {"a": 5.844, "b": 7.561, "c": 4.339}, "sites": [["Mg", "4a", 0, 0, 0], ["C", "4c", 0.1344, 0.25, 0.4964], ["O", "4c", 0.0481, 0.25, 0.2262], ["O", "8d", 0.1829, 0.1031, 0.6317]], "relaxed_in": "r²SCAN", "starting_structure": "a calculated one from the Alexandria database"}, "values": {"bulk_modulus_GPa": 112, "shear_modulus_GPa": 59.9, "young_modulus_GPa": 152, "poisson_ratio": 0.27, "elastically_stable": true, "elastic_constants_GPa": {"C11": 155, "C12": 59.0, "C13": 80.9, "C22": 210, "C23": 92.3, "C33": 191, "C44": 95.7, "C55": 57.4, "C66": 50.0}, "density_g_per_cm3": 2.92, "hydrostatic_bulk_modulus_GPa": 110, "bulk_modulus_bounds_GPa": [110, 113], "shear_modulus_bounds_GPa": [57.7, 62.2], "universal_anisotropy_index": 0.42, "bulk_over_shear_modulus": 1.86, "young_moduli_along_x_y_z_GPa": [118, 162, 128], "linear_compressibilities_along_x_y_z_per_TPa": [4.34, 2.61, 2.14], "longitudinal_sound_speed_km_per_s": 8.1, "transverse_sound_speed_km_per_s": 4.53, "mean_sound_speed_km_per_s": 5.04, "debye_temperature_K": 707, "minimum_lattice_thermal_conductivity_W_per_m_K": 2.1}, "measured": ["Measured on MgCO3 (R-3c): Debye temperature 746.8 K (single crystal, 298 K, from elastic constants, Hill average from single-crystal elastic constants, ultrasonic pulse).", "Measured on MgCO3 (calcite type, R-3c): Poisson's ratio 0.251 (298 K, Hill average from measured single-crystal stiffnesses, ultrasonic pulse).", "Measured on MgCO3 (magnesite, R-3c): Poisson's ratio 0.247.", "Measured on MgCO3 (magnesite, R-3c): Young's modulus 169.7 GPa.", "Measured on MgCO3 (R-3c): bulk modulus 117 GPa.", "Measured on MgCO3 (magnesite, R-3c): bulk modulus 103 GPa.", "Measured on MgCO3 (R-3c): bulk modulus 114 GPa (Voigt-Reuss-Hill average of ultrasonic constants).", "Measured on MgCO3 (magnesite, R-3c): density 3 g/cm³ (288 to 293 K).", "Measured on MgCO3 (R-3c): density 3.037 g/cm³ (298 K).", "Measured on MgCO3 (magnesite, R-3c): longitudinal speed of sound 8.2 km/s.", "Measured on MgCO3 (magnesite, R-3c): shear modulus 68 GPa.", "Measured on MgCO3 (R-3c): shear modulus 68 GPa (Voigt-Reuss-Hill average of ultrasonic constants).", "Measured on MgCO3 (magnesite, R-3c): shear modulus 68 GPa (single crystal, 298 K, isotropic average).", "Measured on MgCO3 (magnesite, R-3c): transverse speed of sound 4.75 km/s.", "Measured on MgCO3 (calcite type, R-3c): transverse speed of sound 4.751 km/s (298 K, Hill average from measured single-crystal stiffnesses, ultrasonic pulse)."], "ground_state": {"method": "r²SCAN", "program": "dft", "energy_above_hull_meV_per_atom": 41, "magnetic_order": "none"}, "notes_on_the_results": {"notes": ["The remaining notes are on the crystal's structure and ground state.", "The crystal lies 41 meV per atom above another structure of this formula, a measured one (COD 9000971) in space group R-3c."]}, "run_times": {"this_property": ["r²SCAN relaxation in a fixed cell for the elastic constants, 6 runs (20 atoms, 96 k-points): from 10 s to 23 s (both of those: 5 steps) on 16 vCPUs, summing to 87 s."]}}